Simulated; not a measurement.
{"formula": "SbO(PO4)", "space_group": "C2/c", "property": "Seebeck coefficient against doping and temperature", "of": {"carriers": "electrons"}, "method": {"name": "Boltzmann equation at a constant relaxation time, on HSE06's bands with spin–orbit coupling, as our own script fitted them to its levels and r²SCAN's", "program": "The DFT code and BoltzTraP2 26.3.1"}, "notes": ["BoltzTraP2 interpolated the bands from 153 k-points that symmetry leaves distinct, and misses further points near the edges by about 1 meV.", "Each mass is that of one parabolic band with as many electrons and the same conductivity or Seebeck coefficient.", "The values without an axis are for grains of all orientations side by side. In so low a symmetry the axes are the conductivity's principal ones, which are found anew at each doping and temperature.", "While one sign of carrier conducts, the coefficient depends on how the relaxation time changes with energy, and not on its length. The second set of values has scattering in proportion to the density of states, which in doped crystals missed measurements by more, nearly always falling short, and sometimes had the wrong sign.", "The highest power factor is sought among the dopings of 10¹⁷ to 10²¹ per cm³ that give the coefficient the carriers' own sign, and leave the Fermi level within 0.5 eV of the gap.", "Doping only moves the Fermi level in the static crystal's bands, which is crude at 10²¹ per cm³. Phonon drag and polarons are left out, and whether the crystal can be so doped or so heated isn't calculated.", "The remaining notes are on the crystal's structure and ground state.", "The gap in r²SCAN is typically 20 to 30% too narrow, by our tests."], "caution": "Some of these results are doubtful; see the notes after them.", "values": {"net_doping_per_cm3": [1e+18, 1e+19, 1e+20, 1e+21], "seebeck_coefficient_microvolt_per_K": {"300 K": [-430, -237, -83, -21], "600 K": [-521, -325, -146, -43], "900 K": [-576, -379, -192, -62]}, "seebeck_coefficient_with_scattering_by_density_of_states_microvolt_per_K": {"300 K": [-378, -191, -53, -6], "600 K": [-469, -274, -102, -12], "900 K": [-521, -324, -140, -19]}, "seebeck_coefficient_by_axis_microvolt_per_K": {"best conducting": {"300 K": [-431, -238, -84, -25], "600 K": [-524, -328, -149, -49], "900 K": [-580, -383, -197, -72]}, "second": {"300 K": [-429, -236, -82, -19], "600 K": [-520, -323, -144, -37], "900 K": [-573, -376, -188, -54]}, "third": {"300 K": [-429, -236, -82, -18], "600 K": [-519, -323, -143, -37], "900 K": [-572, -375, -188, -54]}}, "conductivity_over_relaxation_time_1e18_per_ohm_m_s": {"300 K": [0.045, 0.45, 4.3, 32], "600 K": [0.043, 0.43, 4.1, 32], "900 K": [0.041, 0.41, 4.0, 31]}, "conductivity_over_relaxation_time_by_axis_1e18_per_ohm_m_s": {"best conducting": {"300 K": [0.054, 0.54, 5.2, 44], "600 K": [0.052, 0.52, 5.1, 43], "900 K": [0.05, 0.5, 4.9, 43]}, "second": {"300 K": [0.042, 0.42, 4.0, 28], "600 K": [0.04, 0.4, 3.8, 27], "900 K": [0.038, 0.38, 3.6, 26]}, "third": {"300 K": [0.04, 0.4, 3.7, 26], "600 K": [0.038, 0.37, 3.6, 25], "900 K": [0.035, 0.35, 3.4, 25]}}, "fermi_level_above_the_conduction_band_bottom_eV": {"300 K": [-0.06, 0.0, 0.12, 0.5], "600 K": [-0.18, -0.06, 0.1, 0.49], "900 K": [-0.33, -0.14, 0.07, 0.48]}, "conductivity_mass_in_electron_masses": {"300 K": [0.62, 0.63, 0.66, 0.87], "600 K": [0.65, 0.65, 0.68, 0.88], "900 K": [0.69, 0.69, 0.71, 0.9]}, "seebeck_mass_in_electron_masses": {"300 K": [0.61, 0.61, 0.62, 0.71], "600 K": [0.62, 0.62, 0.63, 0.71], "900 K": [0.63, 0.63, 0.64, 0.71]}, "highest_power_factor_over_relaxation_time_1e10_W_per_m_K2_s": {"300 K": 3.2, "600 K": 8.8, "900 K": 16}, "doping_at_that_power_factor_per_cm3": {"300 K": 4e+19, "600 K": 1e+20, "900 K": 2e+20}, "seebeck_coefficient_at_that_power_factor_microvolt_per_K": {"300 K": -130, "600 K": -136, "900 K": -138}, "gap_of_these_bands_eV": 4.84}, "structure": {"cell": {"a": 6.794, "b": 8.089, "c": 7.06, "beta": 115.98}, "sites": [["Sb", "4a", 0, 0, 0], ["P", "4e", 0, 0.3323, 0.25], ["O", "4e", 0, 0.9097, 0.25], ["O", "8f", 0.0903, 0.2234, 0.1271], ["O", "8f", 0.1837, 0.4425, 0.4033]], "relaxed_in": "r²SCAN", "starting_structure": "a measured one from the Crystallography Open Database"}, "ground_state": {"method": "r²SCAN", "program": "dft", "energy_above_hull_meV_per_atom": 0, "magnetic_order": "none"}, "notes_on_the_results": {"notes": ["The bands are r²SCAN's, corrected by a fit to HSE06's own levels at 45 k-points. Near the edges the fit misses a point that is left out of it by about 7 meV, on average.", "The bands have a gap of 4.84 eV, against a gap of 3.70 eV in r²SCAN with spin–orbit coupling.", "Within 0.3 eV of their bottom, the conduction bands have minima at Γ (one valley).", "The remaining notes are on the crystal's structure and ground state.", "Learned potentials relaxed some other structures of this formula and put them higher, and DFT didn't calculate them, so one may still be lower."], "on_the_method": {"known_error": "In our only tests with gaps over 1 eV in r²SCAN, on three oxides and TiCoSb, whose gaps reach 2.2 eV, it fell short of all 14 measured coefficients, typically by a third."}}, "run_times": {"this_property": ["r²SCAN+SOC single point with band energies, 6 runs (14 atoms, 63 k-points): from 7 s (bands at 13 k-points) to 23 s (bands at 72 k-points) on 16 vCPUs (AMD EPYC), summing to 88 s.", "Gaussian-process model of a hybrid's correction to the bands, 3 runs: 2 s each on 4 vCPUs (AMD EPYC), summing to 6 s.", "HSE06+SOC single point with band energies, 2 runs (14 atoms, 24 k-points, light settings): 88 s (bands at 15 k-points) and 1.8 min (bands at 19 k-points) on 16 vCPUs (AMD EPYC).", "BoltzTraP2, band interpolation and Boltzmann transport (14 atoms, 10 bands, 153 irreducible k-points): 8 s on 4 vCPUs (AMD EPYC).", "BoltzTraP2, band interpolation and search for valleys (14 atoms, 10 bands, 153 irreducible k-points): 4 s on 4 vCPUs (AMD EPYC).", "Together these used 76 vCPU-minutes."]}}